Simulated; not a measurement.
{"formula": "MgVCoRu", "space_group": "F-43m", "property": "magnetic moments under pressure", "method": {"name": "r²SCAN, from cells of slightly less and more volume with the shape and atoms relaxed, at 0 K", "program": "dft", "known_error": "In our tests of r²SCAN on three strongly magnetic metals, the net moment's fall with pressure was within 12% of the measured one in two of them, but three times too small in YFe₂, and in 29 crystals whose d ln m/d ln V was 1 or more, another meta-GGA found no magnetic order in half, and typically differed by a factor of two in the rest."}, "notes": ["The remaining notes are on the crystal's structure and ground state.", "r²SCAN puts the magnetic metals Cr, Fe and Co too low in energy beside many of their compounds, so one that has been made can seem unstable, most of all where that element is among its competing phases.", "r²SCAN can give a metal moments that are too large, or that the real one lacks, and can choose the wrong order."], "values": {"log_moment_slope_with_log_volume": 9.53, "hydrostatic_bulk_modulus_GPa": 166}, "structure": {"cell": {"a": 5.919}, "sites": [["Mg", "4a", 0, 0, 0], ["V", "4b", 0.5, 0.5, 0.5], ["Co", "4c", 0.25, 0.25, 0.25], ["Ru", "4d", 0.75, 0.75, 0.75]], "relaxed_in": "r²SCAN", "starting_structure": "a calculated one from the Alexandria database"}, "ground_state": {"method": "r²SCAN", "program": "dft", "energy_above_hull_meV_per_atom": 104, "magnetic_order": "antiferromagnetic"}, "notes_on_the_results": {"notes": ["With 2% less and more volume (steps of 0.02 in ln V), and the shape and atoms relaxed, in the same magnetic order, the pressure changes by +3.44 and −3.20 GPa, which is a bulk modulus of 166 GPa.", "The integral of the spin density's size, which is 0.32 μB per atom, changes by −21.78% when squeezed and by +16.32% when stretched, so d ln m/d ln V is 9.53."]}, "run_times": {"this_property": ["r²SCAN relaxation in a fixed cell, 6 runs (8 atoms, 864 k-points, spin-polarised, 1 step): 16 to 32 s each on 16 vCPUs, summing to 2.6 min."]}}